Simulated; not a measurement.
{"formula": "Sr6Si2O", "space_group": "P2_1/c", "property": "electric field gradients and quadrupole couplings", "method": {"name": "r²SCAN", "program": "dft", "known_error": "In our tests on 74 crystals, 83 quadrupole couplings of various elements lay typically 10% from the measured ones, and within 25% four times in five, though small ones can be far off."}, "notes": ["The gradients are for atoms at rest. Vzz is the tensor's principal value of largest size. A coupling is the size of eQVzz/h, for the isotope's tabulated quadrupole moment Q (Stone, IAEA, INDC(NDS)-0833, 2021). A site's number counts its element's sites in the structure's order."], "caution": "Some of these results are doubtful; see the notes after them.", "values": {"sites": {"Sr1": {"Vzz_1e21_V_per_m2": 5.58, "asymmetry": 0.53, "isotope": "87Sr", "quadrupole_coupling_size_MHz": 41.1, "highest_NQR_line_MHz": 6.69}, "Sr2": {"Vzz_1e21_V_per_m2": 3.5, "asymmetry": 0.45, "isotope": "87Sr", "quadrupole_coupling_size_MHz": 25.8, "highest_NQR_line_MHz": 4.23}, "Sr3": {"Vzz_1e21_V_per_m2": 3.21, "asymmetry": 0.92, "isotope": "87Sr", "quadrupole_coupling_size_MHz": 23.6, "highest_NQR_line_MHz": 3.66}, "Si": {"Vzz_1e21_V_per_m2": 1.43, "asymmetry": 0.71}, "O": {"Vzz_1e21_V_per_m2": 0.88, "asymmetry": 0.95, "Vzz_axis": "at 74° to its shortest bond (to Sr)", "isotope": "17O", "quadrupole_coupling_size_MHz": 0.547, "highest_NQR_line_MHz": 0.146}}}, "structure": {"cell": {"a": 7.205, "b": 7.627, "c": 12.574, "beta": 124.84}, "sites": [["Sr", "4e", 0.1511, 0.0254, 0.2421], ["Sr", "4e", 0.2358, 0.7052, 0.0486], ["Sr", "4e", 0.3409, 0.1868, 0.0482], ["Si", "4e", 0.2692, 0.0672, 0.7503], ["O", "2a", 0, 0, 0]], "relaxed_in": "r²SCAN", "starting_structure": "a calculated one from the Alexandria database"}, "ground_state": {"method": "r²SCAN", "program": "dft", "energy_above_hull_meV_per_atom": 72, "magnetic_order": "none", "kind_of_order_is_decided_in_this_method": false}, "notes_on_the_results": {"notes": ["By Löwdin's projections, O's p orbital along the axis of Vzz holds 1.66 electrons, and the two across it 1.68 each on average. These counts move charge from anions to cations, so they compare only between sites with like neighbours, and to about 0.03 electron. In our tests an imbalance of under 0.2 electron followed the gradient poorly.", "Where the asymmetry is near 1, Vzz's sign and axis say little.", "The remaining notes are on the crystal's structure and ground state.", "A rougher run with a net moment of 2 μB held in the primitive cell lay 6.3 meV per atom lower, so a state with moments probably lies lower.", "In r²SCAN, a gap as narrow as this crystal's is often half the real one, or less."]}, "run_times": {"this_property": ["r²SCAN single point with electric field gradients (18 atoms, 72 k-points): 8 s on 16 vCPUs (AMD EPYC).", "r²SCAN single point (18 atoms, 72 k-points): 19 s on 16 vCPUs (AMD EPYC).", "Together these used 7.2 vCPU-minutes."]}}